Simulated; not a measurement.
{"formula": "VCr2Rh9", "space_group": "P4/mmm", "property": "magnetocrystalline anisotropy and orbital moments", "method": {"name": "r²SCAN with spin–orbit coupling, in the projected form, by second variation, summed by tetrahedra", "program": "dft", "known_error": "On 20 ferromagnetic metals in our tests, given their measured structures and orders, it had the measured easy direction for 16 and the anisotropy constant within a factor of two for 10, but another order can reverse its sign. r²SCAN has no unique form for spins that can tilt. On 60 random magnets with small cells, in the DFT code but with smearing, older PAW data and coarser k-meshes, the spin–orbit part in its multicollinear form, which we trust less, differed from the projected form's by a median of 21%, and had the other sign for 6. In the projected form, second variation came within 10% of self-consistent runs for 56 of the 58 of those that had both."}, "notes": ["The anisotropy is for 0 K, and includes the dipolar energy. We haven't tested the orbital moments against measurements.", "The remaining notes are on the crystal's structure and ground state.", "r²SCAN puts the magnetic metals Cr, Fe and Co too low in energy beside many of their compounds, so one that has been made can seem unstable, most of all where that element is among its competing phases.", "r²SCAN can give a metal moments that are too large, or that the real one lacks, and can choose the wrong order."], "structure": {"cell": {"a": 3.787, "c": 11.352}, "sites": [["V", "1a", 0, 0, 0], ["Cr", "2g", 0, 0, 0.3353], ["Rh", "1c", 0.5, 0.5, 0], ["Rh", "2e", 0, 0.5, 0.5], ["Rh", "2h", 0.5, 0.5, 0.3322], ["Rh", "4i", 0, 0.5, 0.1635]], "relaxed_in": "r²SCAN", "starting_structure": "a calculated one from the Alexandria database"}, "values": {"anisotropy_constant_MJ_per_m3": -0.22, "anisotropy_energy_meV_per_magnetic_atom": -0.074, "easy_plane_at_right_angles_to": "c", "direction_is_clear_of_the_k_point_error": true, "orbital_moments_μB": {"spins along c": {"V": 0.0, "Cr": 0.006}, "spins along a": {"V": -0.007, "Cr": 0.007}}}, "ground_state": {"method": "r²SCAN", "program": "dft", "energy_above_hull_meV_per_atom": 10, "magnetic_order": "antiferromagnetic"}, "notes_on_the_results": {"notes": ["In the calculated order, spins are opposed in all of the Cr–Cr pairs at 3.74 Å and in all at 3.79 Å. The real crystal's pattern can be another.", "Spin–orbit coupling is added to the collinear state by second variation. In r²SCAN the spin moments within atomic spheres are V ±0.69, Cr ±2.83 μB. The magnetic atoms are taken to be those of V and Cr.", "The spins lie in the plane at right angles to c. Along c they cost 0.074 meV per magnetic atom more, so K = −0.220 MJ/m³, to within about 0.056 from the k-points and how they are summed.", "In meV per magnetic atom, the energy along a less that along c is made of −0.059 from spin–orbit coupling in second variation with smearing, −0.018 from removing the smearing and +0.003 from the dipolar fields between the atoms (without a sample's shape). Half the change in each element's spin–orbit energy is V +0.003, Cr +0.027, Rh −0.088. That splits what two elements cause together equally between them, and would add up to the first part if second order were exact.", "Orbital moments are means over a site's atoms, projected on orthogonalised (Löwdin) atomic orbitals, in second variation, and positive where parallel to the atom's spin.", "The dipolar part is summed over the spin density of the run without spin–orbit coupling. It leaves out each atom's field on itself, taking an atom to be all the points that lie nearest to it.", "In its projected form, r²SCAN sees the spin density only along the direction that is being tested, so a tilt of the spins away from that direction has no exchange field.", "The finest k-mesh has 1,176 points. The directions' energies are summed on it by tetrahedra, which have no smearing but converge more slowly with the k-mesh. The density, the spin and orbital moments and the elements' shares have a Gaussian smearing of 0.1 eV. The PAW data and the cutoff, of 528 eV, are the defaults of the DFT code."]}, "run_times": {"this_property": ["r²SCAN single point (24 atoms, 147 k-points, spin-polarised): 35 s on 8 vCPUs (Intel Xeon).", "NumPy and SciPy, dipolar sum over the spin density: 13 s on 8 vCPUs (Intel Xeon).", "r²SCAN single point with force-theorem magnetic anisotropy, continued from the converged state (24 atoms, 147 k-points, 1,176-point k-mesh for the non-self-consistent bands, spin-polarised): 7.1 min on 8 vCPUs (Intel Xeon).", "Together these used 63 vCPU-minutes."]}}